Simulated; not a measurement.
{"formula": "C6H18ClN3O7S", "space_group": "P31c", "property": "band gap under pressure", "method": {"name": "r²SCAN+rVV10, from cells of slightly less and more volume with the shape and atoms relaxed, at 0 K", "program": "dft", "known_error": "In our tests of r²SCAN on nine mostly stiff crystals without moments, the gap's dE/d ln V was on average 1.0 eV from the measured one and its dE/dP 7 meV per GPa, though a soft crystal's error per GPa can be many times that."}, "notes": ["Its molecules, chains or layers are only weakly bound to one another, so the modulus, and any slope per GPa, is rough.", "The remaining notes are on the crystal's structure and ground state.", "In a crystal of molecules, the gap in r²SCAN+rVV10 was typically 35 to 45% narrower than by G₀W₀ in our tests."], "values": {"gap_slope_with_pressure_meV_per_GPa": 97.1, "gap_slope_with_log_volume_eV": -3.02, "least_direct_gap_slope_with_log_volume_eV": -2.56, "hydrostatic_bulk_modulus_GPa": 31.1}, "structure": {"cell": {"a": 8.295, "c": 9.454}, "sites": [["C", "6c", 0.0001, 0.1795, 0], ["C", "6c", 0.0006, 0.8278, 0.0482], ["H", "6c", 0.0013, 0.2963, 0.556], ["H", "6c", 0, 0.8257, 0.1639], ["H", "6c", 0.0323, 0.6665, 0.3921], ["H", "6c", 0.0362, 0.3328, 0.3295], ["H", "6c", 0.1049, 0.6474, 0.5525], ["H", "6c", 0.125, 0.6641, 0.0145], ["O", "2b", "1/3", "2/3", 0.0604], ["O", "6c", 0.0049, 0.2075, 0.8522], ["O", "6c", 0.1378, 0.5631, 0.2678], ["N", "6c", -0.0019, 0.6578, -0.002], ["S", "2b", "1/3", "2/3", 0.2199], ["Cl", "2b", "1/3", "2/3", 0.6653]], "relaxed_in": "r²SCAN+rVV10", "starting_structure": "a measured one from the Crystallography Open Database"}, "ground_state": {"method": "r²SCAN+rVV10", "program": "dft", "energy_above_hull_meV_per_atom": 119, "band_gap_eV": 5.62, "magnetic_order": "none"}, "notes_on_the_results": {"notes": ["With 2% less and more volume (steps of 0.02 in ln V), and the shape and atoms relaxed, the pressure changes by +0.66 and −0.58 GPa, which is a bulk modulus of 31.1 GPa. Each 1% of volume changes a by 0.27% and c by 0.46%.", "The r²SCAN+rVV10 gap changes by +59 meV when squeezed and by −62 meV when stretched, so dE/d ln V is −3.02 eV and dE/dP is 97.1 meV per GPa.", "The least direct gap changes by +50 meV when squeezed and by −52 meV when stretched, so its dE/d ln V is −2.56 eV and its dE/dP is 82.5 meV per GPa."]}, "run_times": {"this_property": ["r²SCAN+rVV10 relaxation in a fixed cell, 7 runs (72 atoms, 81 k-points): from 41 s (1 step) to 1.7 min (8 steps) on 16 vCPUs (Intel Xeon), summing to 8.8 min.", "r²SCAN+rVV10 single point with band energies, 3 runs (72 atoms, 3×3×3 k-mesh, bands at 19 k-points): 19 to 34 s each on 16 vCPUs (Intel Xeon), summing to 77 s.", "Together these used 2.7 vCPU-hours."]}}